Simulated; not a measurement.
{"material": "AlN with Zn on 12.5% of the cation sites and Hf on 12.5% of the cation sites, stress-free", "wanted": "its permittivity, stiffness and piezoelectric constants", "series": ["AlN with 6 X on cation sites and 6 Hf on cation sites, in a cell of 48 formula units, stress-free: the element X changes", "AlN with 6 Zn on cation sites and 6 X on cation sites, in a cell of 48 formula units, stress-free: the element X changes", "AlN with n Zn on cation sites and n Hf on cation sites, in a cell of 48 formula units, stress-free: the number n changes"], "method": "Plane-wave PAW DFT in our DFT code, at 0 K, in a neutral periodic cell of 48 formula units, Al36Zn6Hf6N48, with a smooth cutoff centred at 570 eV (510 in HSE06). Structures were searched with the learned potential PET-MAD, and relaxed on the forces of r²SCAN+rVV10. The cations are in one fixed quasi-random arrangement. The cell's a and c are relaxed, and it keeps its hexagonal shape. Values in r²SCAN, PBEsol, LDA and HSE06 are each relaxed again in that functional, on its own lattice. Gaps are between the last filled and the first empty level on four k-points that include Γ, after a search for lower electronic states. Optical permittivities and Born charges are by perturbation theory, on k-points that our DFT code refines. The ions' harmonic response, the stiffness and the Berry phases are by finite differences on the k-point (¼, ¼, ¼), and in HSE06 on those four points.", "definitions": "Permittivities are relative and at fixed strain, stiffnesses are at fixed field, and piezoelectric constants are the proper ones. All are those of one domain, with no part from moving walls, hopping defects or a change of phase. Axis 3 is c, from a cation to the anion that it bonds along c, and the tensors are averaged about it. d33f = e33/C33 and e31f = e31 − e33·C13/C33 are a clamped film's, kt² = e33²/(e33² + ε₀·ε33·C33), and the sound speed is the longitudinal one at open circuit. The effective polar frequency is that at which one vibration with all the Born charges' strength would give the ions' part of the permittivity. The shifts are means along axis 3, for a field or a strain along it, and linearity is tested only there. Coordinations are Hoppe's effective ones.", "known_errors": ["Mean errors of r²SCAN+rVV10 against measurements at room temperature, with marks that were set beforehand: undoped wurtzites' stiffness, 5% on 15 values (mark 10%); undoped wurtzites' piezoelectric constants, 17% on 6 values (mark 20%); undoped wurtzites' static permittivity, 8% on 5 values (mark 15%); AlScN's stiffness, 5% on 14 values (mark 10%) and 8% on 6 changes with doping (mark 50%); AlScN's piezoelectric constants e, 10% on 11 values (mark 20%) and 22% on 2 changes with doping (mark 50%); AlScN's piezoelectric constants d, 13% on 7 values (mark 30%); d33 in wurtzite alloys other than AlScN, 57% on 4 values (mark 30%), which misses; their gain in d33, 37% on 6 changes with doping (mark 50%); AlN alloys' coupling, 36% on 7 values (mark 30%) and 65% on 2 changes with doping (mark 50%), which misses; AlN alloys' sound speed, 6% on 5 values (mark 7%) and 20% on 3 changes with doping (mark 50%); AlN alloys' static permittivity, 19% on 8 values (mark 20%); wurtzites' optical permittivity, 12% on 11 values (mark 10%) and 37% on 5 changes with doping (mark 50%), which misses.", "For AlN and its alloys alone, the sizes were off by these amounts: static permittivity −35 to +15% (9 values); constants e −13 to +24% (14 values); constants d −22 to +28% (9 values); coupling −4 to +94% (7 values); stiffness −16 to +14% (19 values); optical permittivity −6 to −3% (3 values).", "Most alloys' measured values are films' or resonators', and laboratories differ by up to about half, so that error may not all be the method's. Strained films, GaN's piezoelectric constants and hosts other than AlN, GaN and ZnO weren't checked against measurements.", "Against denser k-meshes, in three alloys, the semilocal permittivities, stiffnesses and e33 moved by 0.2% at most, and the shears' e by under 2%.", "In 8 polar cells VASP, along our DFT code's patterns of shifts, differed on average by 12.6% in the ions' part of ε33, 1.2% in e33 and 0.3% in C33.", "In 12 nitride alloys, the standard deviation between two or three quasi-random arrangements was 0 to 8% in e33, 1 to 12% in d33f and 0 to 5% in ε33."], "phases": {"wurtzite": {"static_permittivity_33": {"r²SCAN+rVV10": 12.98, "r²SCAN": 13.07, "PBEsol": 14.05, "LDA": 13.71, "HSE06": 13.09}, "static_permittivity_11": {"r²SCAN+rVV10": 9.02, "r²SCAN": 9.06, "PBEsol": 9.61, "LDA": 9.39, "HSE06": 8.93}, "optical_permittivity_33": {"r²SCAN+rVV10": 5.1, "r²SCAN": 5.08, "PBEsol": 5.62, "LDA": 5.52, "HSE06": 4.9}, "optical_permittivity_11": {"r²SCAN+rVV10": 4.83, "r²SCAN": 4.81, "PBEsol": 5.28, "LDA": 5.2, "HSE06": 4.65}, "e33_C_per_m2": {"r²SCAN+rVV10": 2.2, "r²SCAN": 2.1, "PBEsol": 2.31, "LDA": 2.44, "HSE06": 2.17}, "e31_C_per_m2": {"r²SCAN+rVV10": -0.75, "r²SCAN": -0.72, "PBEsol": -0.78, "LDA": -0.82, "HSE06": -0.74}, "e15_C_per_m2": {"r²SCAN+rVV10": -0.28, "r²SCAN": -0.27, "PBEsol": -0.3, "LDA": -0.32, "HSE06": -0.28}, "d33_pm_per_V": {"r²SCAN+rVV10": 12.1, "r²SCAN": 11.4, "PBEsol": 14.6, "LDA": 14.9, "HSE06": 12.3}, "d31_pm_per_V": {"r²SCAN+rVV10": -4.6, "r²SCAN": -4.3, "PBEsol": -5.5, "LDA": -5.6, "HSE06": -4.6}, "d15_pm_per_V": {"r²SCAN+rVV10": -2.8, "r²SCAN": -2.6, "PBEsol": -3.3, "LDA": -3.3, "HSE06": -2.7}, "d33f_pm_per_V": {"r²SCAN+rVV10": 8.03, "r²SCAN": 7.66, "PBEsol": 9.25, "LDA": 9.33, "HSE06": 8.1}, "e31f_C_per_m2": {"r²SCAN+rVV10": -1.74, "r²SCAN": -1.64, "PBEsol": -1.9, "LDA": -2.02, "HSE06": -1.72}, "thickness_coupling_kt2_percent": {"r²SCAN+rVV10": 13.3, "r²SCAN": 12.2, "PBEsol": 14.7, "LDA": 15.8, "HSE06": 13.2}, "C33_GPa": {"r²SCAN+rVV10": 274, "r²SCAN": 274, "PBEsol": 250, "LDA": 261, "HSE06": 268}, "C11_GPa": {"r²SCAN+rVV10": 343, "r²SCAN": 341, "PBEsol": 321, "LDA": 337, "HSE06": 342}, "C12_GPa": {"r²SCAN+rVV10": 147, "r²SCAN": 143, "PBEsol": 142, "LDA": 151, "HSE06": 145}, "C13_GPa": {"r²SCAN+rVV10": 123, "r²SCAN": 120, "PBEsol": 121, "LDA": 129, "HSE06": 122}, "C44_GPa": {"r²SCAN+rVV10": 102, "r²SCAN": 103, "PBEsol": 93, "LDA": 97, "HSE06": 104}, "sound_speed_along_c_km_per_s": {"r²SCAN+rVV10": 8.06, "r²SCAN": 8.04, "PBEsol": 7.78, "LDA": 7.91, "HSE06": 7.98}, "gap_eV": {"r²SCAN+rVV10": 2.28, "r²SCAN": 2.31, "PBEsol": 1.92, "LDA": 1.88, "HSE06": 3.15}, "lattice_constants_A": {"r²SCAN+rVV10": [3.192, 5.017], "r²SCAN": [3.197, 5.029], "PBEsol": [3.199, 5.019], "LDA": [3.173, 4.974], "HSE06": [3.198, 5.015]}, "what_explains_them_in_r²SCAN+rVV10": {"c_over_a": 1.572, "mean_u": 0.3876, "least_and_most_buckling_of_a_column_A": [0.31, 0.66], "volume_per_cation_site_A3": 22.14, "density_g_per_cm3": 4.855, "by_element": {"Al": {"coordination": 3.9, "bond_A": 1.896, "bader_charge_e": 2.5, "born_charge_11_33_e": [2.61, 2.76], "shift_against_N_pm_per_MV_per_cm": 0.26, "shift_against_N_pm_per_percent_of_strain": 0.95}, "Hf": {"coordination": 4.0, "bond_A": 2.041, "bader_charge_e": 2.33, "born_charge_11_33_e": [3.56, 4.13], "shift_against_N_pm_per_MV_per_cm": 0.61, "shift_against_N_pm_per_percent_of_strain": 3.07}, "Zn": {"coordination": 3.9, "bond_A": 2.031, "bader_charge_e": 1.09, "born_charge_11_33_e": [1.81, 1.95], "shift_against_N_pm_per_MV_per_cm": 0.4, "shift_against_N_pm_per_percent_of_strain": 1.04}, "N": {"coordination": 3.8, "bond_A": 1.922, "bader_charge_e": -2.3, "born_charge_11_33_e": [-2.63, -2.83]}}, "largest_shear_stress_that_the_held_shape_leaves_GPa": 0.7, "effective_polar_frequency_11_33_per_cm": [612, 479], "ions'_part_of_the_permittivity_33": {"linear": 7.88, "between fields of ±1 MV/cm": 7.88}, "with_the_ions_clamped": {"e33_C_per_m2": -0.53, "C33_GPa": 426}, "ions'_part_of_e33_C_per_m2": {"linear": 2.73, "between strains of ±0.5%": 2.73}}}}, "changes": {"from": "AlN, stress-free", "the wurtzite phase's static permittivity along c": {"r²SCAN+rVV10": 3.83, "r²SCAN": 3.9, "PBEsol": 4.26, "LDA": 4.18, "HSE06": 3.94, "methods_agree_on_the_sign": "yes"}, "the wurtzite phase's e33, in C/m²": {"r²SCAN+rVV10": 0.69, "r²SCAN": 0.64, "PBEsol": 0.72, "LDA": 0.8, "HSE06": 0.64, "methods_agree_on_the_sign": "yes"}, "the wurtzite phase's d33 with its plane clamped, in pm/V": {"r²SCAN+rVV10": 4.11, "r²SCAN": 3.85, "PBEsol": 4.77, "LDA": 4.9, "HSE06": 4.08, "methods_agree_on_the_sign": "yes"}, "the wurtzite phase's thickness coupling kt², in %": {"r²SCAN+rVV10": 6.5, "r²SCAN": 5.8, "PBEsol": 7.1, "LDA": 7.9, "HSE06": 6.1, "methods_agree_on_the_sign": "yes"}, "the wurtzite phase's C33, in GPa": {"r²SCAN+rVV10": -110, "r²SCAN": -110, "PBEsol": -104, "LDA": -110, "HSE06": -113, "methods_agree_on_the_sign": "yes"}}, "r²SCAN+rVV10_structure_of_the_wurtzite_phase": {"cell_A": [[9.577, 0.0, 0.0], [0.0, 11.059, 0.0], [0.0, 0.0, 10.034]], "fractional_positions": {"Al": "0.9966 0.0054 0.9986; 0.1598 0.2488 0.0014; 0.0017 0.1617 0.2521; 0.1641 0.4092 0.2504; 0.9979 0.9999 0.5017; 0.1625 0.2459 0.5039; 0.0000 0.1677 0.7495; 0.1613 0.4121 0.7539; 0.9996 0.4982 0.9959; 0.0019 0.6727 0.2566; 0.1636 0.9263 0.2565; 0.9970 0.4998 0.5078; 0.1611 0.7581 0.5120; 0.9912 0.6640 0.7459; 0.1655 0.9272 0.7455; 0.3301 0.1666 0.2546; 0.5008 0.4046 0.2522; 0.5036 0.2432 0.5082; 0.3314 0.4929 0.0008; 0.5057 0.7561 0.9916; 0.5002 0.9296 0.2568; 0.5028 0.7588 0.5093; 0.5000 0.9187 0.7501; 0.8356 0.2435 0.9948; 0.6673 0.1584 0.2558; 0.6694 0.9971 0.5008; 0.8343 0.2447 0.5056; 0.6725 0.1610 0.7446; 0.8335 0.4138 0.7531; 0.6654 0.5023 0.9905; 0.8337 0.7540 0.9946; 0.8369 0.9239 0.2525; 0.6721 0.4985 0.5124; 0.8360 0.7541 0.5062; 0.6697 0.6693 0.7513; 0.8353 0.9187 0.7510", "Hf": "0.1602 0.7565 0.9754; 0.5016 0.2448 0.9863; 0.3295 0.6709 0.2324; 0.3331 0.4961 0.5000; 0.8363 0.4119 0.2437; 0.6696 0.6734 0.2474", "Zn": "0.3366 0.0002 0.0024; 0.3337 0.0024 0.5004; 0.3294 0.1616 0.7457; 0.5028 0.4139 0.7480; 0.3372 0.6692 0.7489; 0.6698 0.9925 0.0010", "N": "0.9999 0.0027 0.1903; 0.1601 0.2492 0.1929; 0.9974 0.1651 0.4405; 0.1511 0.4135 0.4382; 0.9969 0.0046 0.6895; 0.1527 0.2555 0.6885; 0.9986 0.1691 0.9406; 0.1633 0.4170 0.9458; 0.0113 0.5089 0.1889; 0.1523 0.7615 0.1872; 0.9996 0.6648 0.4465; 0.1512 0.9120 0.4411; 0.9974 0.4988 0.6958; 0.1527 0.7549 0.7050; 0.9839 0.6568 0.9361; 0.1557 0.9304 0.9340; 0.3309 0.0021 0.2093; 0.5043 0.2436 0.1971; 0.3326 0.1856 0.4402; 0.5175 0.4123 0.4409; 0.3339 0.9877 0.6954; 0.5125 0.2425 0.6932; 0.3182 0.1733 0.9496; 0.4994 0.4264 0.9528; 0.3334 0.4849 0.2010; 0.5024 0.7669 0.1857; 0.3316 0.6786 0.4429; 0.5137 0.9119 0.4403; 0.3199 0.4954 0.6961; 0.5116 0.7516 0.6934; 0.3427 0.6604 0.9775; 0.5005 0.9096 0.9345; 0.6698 0.9986 0.2044; 0.8333 0.2369 0.1884; 0.6707 0.1649 0.4444; 0.8343 0.4152 0.4474; 0.6714 0.9972 0.6893; 0.8352 0.2511 0.6926; 0.6826 0.1642 0.9313; 0.8327 0.4140 0.9514; 0.6564 0.4965 0.1858; 0.8463 0.7571 0.1887; 0.6691 0.6647 0.4497; 0.8355 0.9147 0.4422; 0.6806 0.5066 0.6973; 0.8331 0.7519 0.6928; 0.6697 0.6680 0.9483; 0.8483 0.9107 0.9377"}}, "run_times": ["one phase's search with PET-MAD, and its r²SCAN+rVV10 relaxations in our DFT code (96 atoms): 187 s on 4 vCPUs (AMD EPYC).", "one phase's search with PET-MAD, and its r²SCAN+rVV10 relaxations in our DFT code (96 atoms): 164 s on 8 vCPUs (AMD EPYC).", "r²SCAN+rVV10 relaxations and responses to fields and strains, for 1 phase, in our DFT code (96 atoms): 1,009 s on 8 vCPUs (AMD EPYC).", "the phases relaxed again in r²SCAN, in our DFT code, with steps from PET-MAD (96 atoms): 59 s on 4 vCPUs (AMD EPYC).", "r²SCAN relaxations and responses to fields and strains, for 1 phase, in our DFT code (96 atoms): 618 s on 8 vCPUs (AMD EPYC).", "the phases relaxed again in PBEsol, in our DFT code, with steps from PET-MAD (96 atoms): 45 s on 4 vCPUs (AMD EPYC).", "PBEsol relaxations and responses to fields and strains, for 1 phase, in our DFT code (96 atoms): 573 s on 8 vCPUs (AMD EPYC).", "the phases relaxed again in LDA, in our DFT code, with steps from PET-MAD (96 atoms): 57 s on 4 vCPUs (AMD EPYC).", "LDA relaxations and responses to fields and strains, for 1 phase, in our DFT code (96 atoms): 364 s on 8 vCPUs (AMD EPYC).", "HSE06 relaxations and responses to fields and strains, for 1 phase, in our DFT code (96 atoms): 148 s on one H200."]}